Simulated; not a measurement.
{"material": "amorphous La₀.₅Si₀.₅O₁.₅N₀.₁₇ on monolayer MoTe₂", "family": "amorphous insulators on monolayer channels", "design": {"channel": "MoTe2", "host": "Si", "guest": "La", "share": 0.5, "nitrogen": 0.1}, "what": "one periodic stack of amorphous La₀.₅Si₀.₅O₁.₅N₀.₁₇ and monolayer MoTe₂, with two interfaces", "formula": "La27Mo12H8N9O85Si27Te24", "method": "A stack is periodic, with one perfect trigonal prismatic sheet of 12 formula units between the two faces of a film of the insulator. The film was melted and quenched alone by the learned potential PET-MAD, with every mass set to 25 u, and four hydrogens on each face, which extra anions balance (two H₂O in an oxide). Restraints kept it within 21 Å, the anions apart, and each hydrogen on an anion near its face. That potential, with D3's dispersion, laid the sheet on the film and set the stack's height. Then r²SCAN+rVV10 relaxed its atoms for up to about eight steps at Γ, and r²SCAN at one other k-point lined up the sheet and the film's middle by the potentials at their atoms. The insulator's edges are medians over 6 cells of the glass alone, which PET-MAD quenched and r²SCAN relaxed. They are from PBE0 with 1/ε∞ of exact exchange, in one snapshot of PET-MAD's zero-point and 300 K vibrations. The sheet is cut from the 2H crystal, as r²SCAN+rVV10 relaxes that. Its edges are the free sheet's in HSE06, each moved as spin–orbit coupling moves r²SCAN's. The code is our DFT code, but for the crystal, the spin–orbit shifts and the glass's ε∞, which are VASP's.", "check_against_measurements": {"summary": "This method failed its check, against 20 barriers for holes by photoemission on MoS₂ and WS₂ of one or more layers. A change of insulator was 1.31 eV off (root mean square), where 0.5 was allowed and predicting no change gives 1.28. The values were 1.0 eV off, and the worst, one each of TiO₂ and ZnO, 2.5 eV. Three changes of channel on silica were 0.95 eV off, against 0.57. Six conduction edges by internal photoemission were from 0.4 eV too low to 1.4 eV too high. These figures are from before hydrogen was tethered to the anions in the melt. The channel's gap, which the barrier for electrons subtracts, is unchecked, as are the density, the permittivity and the bonds.", "properties": {}}, "caveats": ["The barriers rest on the dipoles of the film's faces, which the potential and the assumed amount of hydrogen set, and the standard errors leave that out. The potential feels no long-range field, and nothing keeps a film unpolarised. So a stack's barriers are for the film's middle, between faces whose own can differ by 2 eV. An insulator that is grown on a sheet may meet it quite differently, and its screening of the sheet's gap isn't included.", "A stack has a gap if r²SCAN gives it over 0.3 eV at its one k-point. The others are averaged in, and the mean is unsound if they are the majority.", "By our own rule, a cell is partly crystallised if its cations' strongest Bragg peak is over half a perfect crystal's. Glassy ones have 0.15 to 0.4 of it, and some lie between.", "The hybrid's gaps of these glasses can miss those of real films by about 2 eV either way. Silica's is 9.9 eV against a measured 8.9 (Afanas'ev and Stesmans, 2000).", "The quick quench leaves defects in some films, such as molecules of water, or silicon with under four anions."], "against_photoemission": "This very pair wasn't compared. In the check's SiO₂ on multilayer MoTe₂, the insulator's conduction edge over the channel's valence edge is 0.28 eV below one group's measured value. Nitrogen moves the valence edge, and this design may miss by another amount.", "this_stack": {"electron_barrier_ev": 2.236, "hole_barrier_ev": 2.114, "r2scan_gap_at_one_k_point_ev": 1.29}, "mean_of_all_stacks": {"electron_barrier_ev": 2.622, "hole_barrier_ev": 1.726, "percent_with_a_gap": 100.0}, "partly_crystallised": false, "strongest_bragg_peak_of_the_cations": 0.193, "closest_pair_across_without_hydrogen": {"atoms": "Te–O", "angstrom": 3.14}, "hydrogens_on_no_anion": 0, "oxygens_with_two_or_more_hydrogens": 0, "silicons_with_under_four_anions": 1, "quench_ps": 15.3, "structure_from_learned_potential": {"lattice_angstrom": [[12.271, 0.0, 0.0], [-6.135, 10.627, 0.0], [0.0, 0.0, 27.882]], "sites_fractional": [["Mo", 0.1498, 0.6435, 0.0537], ["Te", 0.8158, 0.3094, 0.9902], ["Te", 0.8137, 0.3087, 0.1189], ["Mo", 0.3145, 0.9753, 0.0532], ["Te", 0.9816, 0.642, 0.9898], ["Te", 0.9824, 0.6419, 0.1184], ["Mo", 0.1489, 0.1425, 0.0546], ["Te", 0.8133, 0.8063, 0.9909], ["Te", 0.8149, 0.8083, 0.1193], ["Mo", 0.315, 0.475, 0.0545], ["Te", 0.9824, 0.1443, 0.9918], ["Te", 0.9823, 0.1429, 0.1191], ["Mo", 0.4818, 0.8097, 0.0538], ["Te", 0.1481, 0.4748, 0.9897], ["Te", 0.1497, 0.4778, 0.1188], ["Mo", 0.4821, 0.3093, 0.0541], ["Te", 0.1459, 0.9741, 0.9899], ["Te", 0.1466, 0.9737, 0.1173], ["Mo", 0.6478, 0.6412, 0.0552], ["Te", 0.3143, 0.3077, 0.9895], ["Te", 0.316, 0.3085, 0.1191], ["Mo", 0.815, 0.9752, 0.0551], ["Te", 0.4821, 0.6415, 0.9901], ["Te", 0.4811, 0.6431, 0.1186], ["Mo", 0.6485, 0.1425, 0.0539], ["Te", 0.316, 0.8091, 0.9881], ["Te", 0.3155, 0.8106, 0.118], ["Mo", 0.8148, 0.4757, 0.0545], ["Te", 0.482, 0.1428, 0.9894], ["Te", 0.4814, 0.1416, 0.1176], ["Mo", 0.9804, 0.8074, 0.0543], ["Te", 0.6488, 0.4761, 0.9901], ["Te", 0.6481, 0.4745, 0.1192], ["Mo", 0.9823, 0.3109, 0.0553], ["Te", 0.6498, 0.9759, 0.9896], ["Te", 0.6475, 0.9759, 0.1186], ["La", 0.7227, 0.6781, 0.3057], ["O", 0.7729, 0.1147, 0.465], ["O", 0.4747, 0.9648, 0.5666], ["O", 0.2561, 0.2365, 0.6678], ["Si", 0.2556, 0.9819, 0.3515], ["O", 0.9783, 0.3696, 0.6183], ["O", 0.242, 0.3541, 0.4401], ["O", 0.7595, 0.1408, 0.6101], ["O", 0.772, 0.7727, 0.6584], ["O", 0.6942, 0.315, 0.5624], ["La", 0.9177, 0.7331, 0.717], ["La", 0.18, 0.1033, 0.5945], ["La", 0.5795, 0.3457, 0.7187], ["O", 0.0248, 0.5694, 0.5761], ["O", 0.4955, 0.9016, 0.6523], ["Si", 0.0458, 0.0907, 0.8758], ["O", 0.7704, 0.964, 0.7029], ["O", 0.0143, 0.2627, 0.3306], ["O", 0.018, 0.9646, 0.7309], ["La", 0.0459, 0.9408, 0.4425], ["O", 0.0051, 0.6113, 0.3842], ["O", 0.5131, 0.8852, 0.7444], ["O", 0.9086, 0.3727, 0.4187], ["La", 0.5585, 0.1485, 0.6177], ["O", 0.9051, 0.006, 0.5265], ["Si", 0.6855, 0.9784, 0.44], ["O", 0.0374, 0.0546, 0.8149], ["La", 0.1033, 0.6818, 0.8004], ["N", 0.3825, 0.0128, 0.3899], ["O", 0.35, 0.607, 0.4278], ["Si", 0.6427, 0.9357, 0.3315], ["O", 0.5218, 0.1378, 0.7043], ["O", 0.0084, 0.0758, 0.634], ["O", 0.6668, 0.8252, 0.3141], ["O", 0.0772, 0.2371, 0.875], ["O", 0.8885, 0.1616, 0.7841], ["O", 0.1241, 0.8669, 0.5718], ["O", 0.4912, 0.5163, 0.4493], ["Si", 0.0828, 0.97, 0.7831], ["La", 0.009, 0.2201, 0.4837], ["La", 0.7167, 0.5973, 0.4433], ["O", 0.4835, 0.458, 0.6771], ["O", 0.9119, 0.7667, 0.3821], ["O", 0.0184, 0.8236, 0.7988], ["La", 0.5666, 0.6179, 0.6099], ["N", 0.4399, 0.2755, 0.4047], ["Si", 0.1907, 0.8544, 0.6205], ["O", 0.318, 0.4497, 0.6197], ["O", 0.3832, 0.4438, 0.3658], ["O", 0.1761, 0.0975, 0.8898], ["Si", 0.4266, 0.8982, 0.3938], ["Si", 0.9942, 0.7167, 0.352], ["O", 0.5283, 0.9305, 0.4393], ["Si", 0.3329, 0.3873, 0.6695], ["Si", 0.4696, 0.8, 0.6968], ["N", 0.8639, 0.5355, 0.4694], ["O", 0.1808, 0.0451, 0.3757], ["O", 0.7233, 0.9996, 0.3829], ["O", 0.6318, 0.2141, 0.3976], ["O", 0.6066, 0.5187, 0.2513], ["O", 0.862, 0.7858, 0.4917], ["Si", 0.6222, 0.3955, 0.5587], ["O", 0.7109, 0.3903, 0.2801], ["O", 0.0263, 0.1131, 0.4227], ["O", 0.3292, 0.6903, 0.6941], ["O", 0.7365, 0.7622, 0.7527], ["La", 0.3328, 0.9672, 0.7334], ["O", 0.1395, 0.8075, 0.4648], ["La", 0.0145, 0.3424, 0.8258], ["La", 0.737, 0.2927, 0.4799], ["O", 0.4565, 0.4468, 0.87], ["O", 0.6285, 0.0057, 0.8244], ["La", 0.1195, 0.5872, 0.6752], ["Si", 0.0231, 0.4404, 0.5653], ["La", 0.7057, 0.1192, 0.7405], ["O", 0.2547, 0.4299, 0.705], ["O", 0.4936, 0.8796, 0.3473], ["N", 0.897, 0.981, 0.8885], ["Si", 0.8331, 0.4622, 0.7736], ["O", 0.1996, 0.2813, 0.548], ["O", 0.1461, 0.5149, 0.7621], ["O", 0.3079, 0.7628, 0.4982], ["La", 0.467, 0.7098, 0.4938], ["O", 0.4798, 0.2977, 0.5794], ["La", 0.3856, 0.2998, 0.4899], ["La", 0.3242, 0.9658, 0.5091], ["O", 0.6298, 0.5224, 0.3669], ["Si", 0.9661, 0.5215, 0.4321], ["O", 0.7464, 0.5307, 0.7693], ["N", 0.9021, 0.6374, 0.3028], ["O", 0.5643, 0.7431, 0.6863], ["La", 0.7883, 0.9348, 0.816], ["O", 0.2345, 0.0578, 0.7799], ["O", 0.7107, 0.7939, 0.5576], ["Si", 0.7141, 0.8136, 0.703], ["N", 0.1392, 0.7789, 0.7108], ["O", 0.2921, 0.7751, 0.4055], ["Si", 0.8445, 0.2656, 0.6433], ["O", 0.3011, 0.8442, 0.7996], ["O", 0.4028, 0.509, 0.537], ["O", 0.2722, 0.7823, 0.6087], ["Si", 0.8632, 0.486, 0.2955], ["O", 0.9391, 0.3451, 0.524], ["Si", 0.3629, 0.4872, 0.4208], ["Si", 0.4901, 0.3951, 0.3658], ["Si", 0.4863, 0.1671, 0.4125], ["O", 0.694, 0.0615, 0.3005], ["La", 0.1733, 0.2284, 0.3642], ["O", 0.7455, 0.3066, 0.6612], ["Si", 0.5747, 0.3809, 0.267], ["La", 0.8023, 0.2299, 0.3494], ["Si", 0.3441, 0.142, 0.2553], ["O", 0.2915, 0.042, 0.2109], ["La", 0.9301, 0.663, 0.5419], ["O", 0.6988, 0.5352, 0.5831], ["La", 0.0393, 0.1625, 0.7139], ["N", 0.0793, 0.7612, 0.6616], ["O", 0.3236, 0.0533, 0.3016], ["La", 0.433, 0.7755, 0.8248], ["O", 0.3915, 0.5801, 0.7808], ["O", 0.4676, 0.3524, 0.779], ["La", 0.2992, 0.2537, 0.8338], ["O", 0.2904, 0.9985, 0.6374], ["N", 0.2462, 0.2081, 0.2645], ["O", 0.2167, 0.0778, 0.5044], ["O", 0.6118, 0.4184, 0.5014], ["O", 0.9374, 0.5399, 0.7312], ["La", 0.581, 0.5721, 0.8041], ["O", 0.8957, 0.2232, 0.6892], ["O", 0.6065, 0.7547, 0.8384], ["Si", 0.7923, 0.8656, 0.5093], ["O", 0.1915, 0.3395, 0.7875], ["O", 0.9151, 0.4798, 0.8215], ["O", 0.7352, 0.3142, 0.7649], ["O", 0.4612, 0.7391, 0.5835], ["O", 0.4832, 0.1525, 0.4722], ["Si", 0.27, 0.428, 0.5642], ["O", 0.4836, 0.251, 0.2362], ["La", 0.8112, 0.9813, 0.6109], ["O", 0.1057, 0.574, 0.4571], ["N", 0.6925, 0.858, 0.4662], ["Si", 0.2076, 0.7222, 0.4543], ["O", 0.2099, 0.6061, 0.8569], ["O", 0.4794, 0.3359, 0.3131], ["O", 0.1709, 0.4774, 0.5583], ["Si", 0.2559, 0.477, 0.7602], ["Si", 0.424, 0.8406, 0.6001], ["O", 0.1415, 0.8352, 0.3423], ["H", 0.1678, 0.1619, 0.2437], ["H", 0.0421, 0.3227, 0.3046], ["H", 0.2898, 0.2986, 0.2526], ["H", 0.2445, 0.9552, 0.2205], ["H", 0.45, 0.4807, 0.9003], ["H", 0.8571, 0.972, 0.9209], ["H", 0.6514, 0.0596, 0.8521], ["H", 0.2022, 0.6053, 0.8914]]}, "structure_after_r2scan": {"lattice_angstrom": [[12.271, 0.0, 0.0], [-6.135, 10.627, 0.0], [0.0, 0.0, 27.882]], "sites_fractional": [["Mo", 0.1045, 0.6006, 0.0537], ["Te", 0.7706, 0.2675, 0.9887], ["Te", 0.7675, 0.2662, 0.1188], ["Mo", 0.2679, 0.9325, 0.053], ["Te", 0.9364, 0.5997, 0.9893], ["Te", 0.936, 0.5997, 0.1177], ["Mo", 0.105, 0.1003, 0.0537], ["Te", 0.7668, 0.7643, 0.9896], ["Te", 0.7689, 0.7657, 0.1188], ["Mo", 0.2679, 0.4325, 0.0543], ["Te", 0.9363, 0.1034, 0.9919], ["Te", 0.9367, 0.1007, 0.1181], ["Mo", 0.4364, 0.7681, 0.0535], ["Te", 0.1028, 0.4337, 0.9893], ["Te", 0.1033, 0.4351, 0.1192], ["Mo", 0.4368, 0.268, 0.0537], ["Te", 0.1009, 0.9323, 0.9884], ["Te", 0.1004, 0.9308, 0.1174], ["Mo", 0.6026, 0.5987, 0.0544], ["Te", 0.2702, 0.2682, 0.9892], ["Te", 0.2703, 0.2666, 0.1187], ["Mo", 0.7674, 0.9316, 0.0542], ["Te", 0.4354, 0.599, 0.99], ["Te", 0.4357, 0.6005, 0.1184], ["Mo", 0.6045, 0.0998, 0.0529], ["Te", 0.2698, 0.767, 0.9887], ["Te", 0.27, 0.7684, 0.1181], ["Mo", 0.7685, 0.432, 0.0536], ["Te", 0.4361, 0.1008, 0.9889], ["Te", 0.4372, 0.0993, 0.117], ["Mo", 0.9345, 0.7661, 0.0533], ["Te", 0.6032, 0.4335, 0.9892], ["Te", 0.6031, 0.4324, 0.1188], ["Mo", 0.9361, 0.2705, 0.0547], ["Te", 0.6034, 0.9328, 0.9885], ["Te", 0.6024, 0.9338, 0.1184], ["La", 0.714, 0.6775, 0.2942], ["O", 0.7868, 0.1294, 0.4576], ["O", 0.4866, 0.9752, 0.5665], ["O", 0.269, 0.2469, 0.67], ["Si", 0.2633, 0.9913, 0.3504], ["O", 0.9902, 0.381, 0.6196], ["O", 0.2564, 0.367, 0.4407], ["O", 0.7717, 0.15, 0.6145], ["O", 0.7856, 0.7833, 0.6587], ["O", 0.7008, 0.3205, 0.5623], ["La", 0.9302, 0.7405, 0.7188], ["La", 0.197, 0.1173, 0.5959], ["La", 0.596, 0.3565, 0.7194], ["O", 0.0311, 0.5769, 0.5748], ["O", 0.5042, 0.9123, 0.6523], ["Si", 0.0615, 0.0899, 0.8771], ["O", 0.7856, 0.975, 0.7043], ["O", 0.0365, 0.2861, 0.3314], ["O", 0.028, 0.972, 0.7323], ["La", 0.0572, 0.9513, 0.4445], ["O", 0.0145, 0.6199, 0.3825], ["O", 0.5294, 0.8984, 0.7444], ["O", 0.9265, 0.3869, 0.4206], ["La", 0.5713, 0.1557, 0.6192], ["O", 0.9153, 0.0172, 0.526], ["Si", 0.6968, 0.9869, 0.4377], ["O", 0.0598, 0.0676, 0.8153], ["La", 0.1173, 0.6891, 0.8045], ["N", 0.3968, 0.0261, 0.3857], ["O", 0.3598, 0.6188, 0.4285], ["Si", 0.6556, 0.9452, 0.3284], ["O", 0.5334, 0.1475, 0.7044], ["O", 0.023, 0.09, 0.6346], ["O", 0.6755, 0.8344, 0.3075], ["O", 0.0764, 0.23, 0.8797], ["O", 0.9061, 0.1706, 0.7863], ["O", 0.1257, 0.87, 0.5717], ["O", 0.5068, 0.5324, 0.4481], ["Si", 0.0986, 0.978, 0.7832], ["La", 0.0243, 0.2332, 0.484], ["La", 0.7325, 0.6111, 0.4389], ["O", 0.4966, 0.4678, 0.6777], ["O", 0.928, 0.7791, 0.3868], ["O", 0.0344, 0.8326, 0.8], ["La", 0.5756, 0.627, 0.6105], ["N", 0.4516, 0.2883, 0.4027], ["Si", 0.1965, 0.8591, 0.6195], ["O", 0.3289, 0.4585, 0.6207], ["O", 0.3928, 0.4569, 0.3655], ["O", 0.1953, 0.1044, 0.8912], ["Si", 0.4404, 0.9116, 0.3905], ["Si", 0.0014, 0.7275, 0.3525], ["O", 0.5421, 0.9446, 0.4358], ["Si", 0.3454, 0.3979, 0.671], ["Si", 0.4832, 0.8121, 0.697], ["N", 0.8755, 0.5476, 0.469], ["O", 0.1903, 0.0538, 0.3767], ["O", 0.7349, 0.9964, 0.3807], ["O", 0.6456, 0.23, 0.3963], ["O", 0.573, 0.5199, 0.2443], ["O", 0.8692, 0.7943, 0.4919], ["Si", 0.6278, 0.4003, 0.5587], ["O", 0.7073, 0.423, 0.2705], ["O", 0.0385, 0.1266, 0.4225], ["O", 0.3414, 0.7045, 0.6961], ["O", 0.7457, 0.7688, 0.7531], ["La", 0.3446, 0.9679, 0.7317], ["O", 0.1625, 0.8304, 0.4605], ["La", 0.0303, 0.3493, 0.831], ["La", 0.7481, 0.3056, 0.4794], ["O", 0.4637, 0.4483, 0.8716], ["O", 0.6462, 0.0141, 0.8254], ["La", 0.1298, 0.595, 0.6789], ["Si", 0.0333, 0.4494, 0.5662], ["La", 0.7202, 0.1286, 0.7433], ["O", 0.268, 0.4416, 0.7067], ["O", 0.507, 0.8914, 0.3439], ["N", 0.9177, 0.9661, 0.8871], ["Si", 0.8467, 0.4702, 0.7772], ["O", 0.212, 0.2929, 0.548], ["O", 0.1624, 0.5274, 0.7649], ["O", 0.3258, 0.7809, 0.4954], ["La", 0.4795, 0.7213, 0.4944], ["O", 0.4839, 0.3004, 0.5776], ["La", 0.3981, 0.3115, 0.489], ["La", 0.3385, 0.98, 0.509], ["O", 0.6379, 0.5341, 0.3623], ["Si", 0.9803, 0.5363, 0.4321], ["O", 0.7611, 0.5402, 0.7725], ["N", 0.9032, 0.6491, 0.3044], ["O", 0.5777, 0.7558, 0.6858], ["La", 0.8064, 0.9415, 0.8164], ["O", 0.2504, 0.0627, 0.7786], ["O", 0.7217, 0.8038, 0.5584], ["Si", 0.7275, 0.8237, 0.7033], ["N", 0.1483, 0.7888, 0.7105], ["O", 0.3067, 0.7868, 0.4017], ["Si", 0.8577, 0.2785, 0.646], ["O", 0.3151, 0.8499, 0.8004], ["O", 0.4147, 0.5201, 0.5376], ["O", 0.2814, 0.7906, 0.6072], ["Si", 0.8481, 0.4926, 0.2981], ["O", 0.9483, 0.3516, 0.5254], ["Si", 0.3759, 0.501, 0.4209], ["Si", 0.4988, 0.4069, 0.3634], ["Si", 0.4984, 0.1796, 0.4098], ["O", 0.7134, 0.0766, 0.3007], ["La", 0.1872, 0.2397, 0.3649], ["O", 0.7587, 0.3216, 0.6621], ["Si", 0.5614, 0.3897, 0.261], ["La", 0.8224, 0.2319, 0.3556], ["Si", 0.3325, 0.1503, 0.2539], ["O", 0.2608, 0.0499, 0.2105], ["La", 0.9291, 0.6666, 0.545], ["O", 0.7024, 0.5377, 0.5853], ["La", 0.0513, 0.1718, 0.7159], ["N", 0.0882, 0.766, 0.6617], ["O", 0.3242, 0.0642, 0.2995], ["La", 0.4506, 0.7854, 0.825], ["O", 0.408, 0.5904, 0.782], ["O", 0.4835, 0.3624, 0.7802], ["La", 0.3151, 0.2565, 0.8324], ["O", 0.2984, 0.0044, 0.6354], ["N", 0.242, 0.2223, 0.2663], ["O", 0.2307, 0.0913, 0.5054], ["O", 0.6239, 0.43, 0.5016], ["O", 0.9525, 0.5489, 0.7353], ["La", 0.5942, 0.5788, 0.8077], ["O", 0.9116, 0.2409, 0.6925], ["O", 0.6245, 0.7646, 0.8403], ["Si", 0.8016, 0.8757, 0.5098], ["O", 0.2076, 0.3508, 0.7905], ["O", 0.9277, 0.4856, 0.8253], ["O", 0.7476, 0.3226, 0.7674], ["O", 0.4717, 0.7489, 0.5838], ["O", 0.4937, 0.1631, 0.4696], ["Si", 0.2818, 0.439, 0.565], ["O", 0.471, 0.256, 0.2325], ["La", 0.8261, 0.992, 0.6119], ["O", 0.1206, 0.5931, 0.4565], ["N", 0.7015, 0.8701, 0.4674], ["Si", 0.2255, 0.7398, 0.4514], ["O", 0.2249, 0.6129, 0.8593], ["O", 0.4794, 0.3448, 0.3107], ["O", 0.1816, 0.4877, 0.5591], ["Si", 0.2707, 0.4876, 0.7625], ["Si", 0.4335, 0.85, 0.5998], ["O", 0.1486, 0.8449, 0.3403], ["H", 0.1621, 0.1818, 0.2462], ["H", 0.0689, 0.3588, 0.3106], ["H", 0.2889, 0.315, 0.2573], ["H", 0.23, 0.9633, 0.2186], ["H", 0.4502, 0.4792, 0.9015], ["H", 0.8748, 0.9351, 0.919], ["H", 0.6652, 0.0675, 0.8531], ["H", 0.2222, 0.6179, 0.8938]]}, "definitions": "The barrier for holes is the channel's valence edge less the insulator's, and that for electrons is the insulator's conduction edge less the channel's. By our own rule, the glass's valence edge passes over one filled level for every 20 anions, which in oxides usually puts it 0.2 to 0.7 eV under the highest, and with nitrogen can put it further. Its conduction edge passes over up to as many empty levels that are spread over fewer than ten atoms.", "run_times": ["r²SCAN and HSE06 on the channel in our DFT code, 2 runs (3 to 12 atoms): 17 to 235 s each on 16 vCPUs (AMD EPYC, Intel Xeon).", "melt, quench and vibrations of the glass with PET-MAD, 6 runs (101 atoms): 1,865 to 2,825 s each on 4 vCPUs (AMD EPYC).", "r²SCAN relaxation of the glass in our DFT code, 6 runs (101 atoms): 283 to 578 s each on 16 vCPUs (AMD EPYC, Intel Xeon).", "levels of the glass in our DFT code, once with HSE06 and twice with dielectric-dependent PBE0, 6 runs (101 atoms): 199 to 437 s each on 16 vCPUs (AMD EPYC, Intel Xeon).", "melt and quench of the film with PET-MAD, 16 runs (156 atoms): 2,426 to 2,718 s each on 4 vCPUs (AMD EPYC).", "relaxation of the sheet on the film with PET-MAD and D3, 16 runs (192 atoms): 566 to 838 s each on 4 vCPUs (AMD EPYC).", "r²SCAN+rVV10 relaxation of the stack in our DFT code, 16 runs (192 atoms): 123 to 572 s each on 16 vCPUs (AMD EPYC, Intel Xeon)."]}